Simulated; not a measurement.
{"title": "HF breaking the Si–O back bond of (*O)₃SiF, with a second HF as the proton's relay, on amorphous SiO₂ with 1.4 free OH per nm², at site 1", "sort": "cleavage of a back bond", "process": "chemical etching, by neutral molecules or atoms in a vacuum, with no ions, light or solvent", "equation": "(*O)₃SiF + HF(g) + HF(g) → (*O)₂SiF₂ + *OH + HF(g)", "notation": "A star marks an atom that is bound to the rest of the solid, a dot a dangling bond, and (g) one molecule or atom in the gas.", "surface": "amorphous SiO₂ with 1.4 free OH per nm². On the reacting Si atom, F took the place of OH. The values are those of this slab's site 1 alone, and a glass's other sites can differ widely, even with the same formula.", "molecules": ["HF, hydrogen fluoride"], "series": [{"series": "A molecule breaks one of a surface atom's bonds (the etchant: HF; the surface: amorphous SiO₂ with 1.4 free OH per nm²; the site: 1; the bond: to *O (a back bond); the atom's end groups: F; the atom's bonds to the solid: 3)", "what_changes": "the proton's relay", "here": "HF"}, {"series": "A molecule breaks one of a surface atom's bonds (the etchant: HF; the proton's relay: HF; the surface: amorphous SiO₂ with 1.4 free OH per nm²; the site: 1; the bond: to *O (a back bond); the atom's bonds to the solid: 3)", "what_changes": "the atom's end groups", "here": "F"}, {"series": "A molecule breaks one of a surface atom's bonds (the etchant: HF; the proton's relay: HF; the atom's end groups: F; the atom's bonds to the solid: 3; the kind of bond: one to the solid)", "what_changes": "the surface and its site, and where an atom has unlike bonds the one that breaks", "here": "amorphous SiO₂ with 1.4 free OH per nm²; site 1; (*O)₃SiF; bond to *O (a back bond)"}, {"series": "A molecule breaks one of a surface atom's bonds (the etchant: HF; the proton's relay: HF; the surface: amorphous SiO₂ with 1.4 free OH per nm²; the site: 1; the atom's end groups at first: F; the kind of bond: one to the solid; the earlier steps' gas: HF)", "what_changes": "the number of earlier steps on that atom", "here": "0, (*O)₃SiF, bond to *O (a back bond)"}], "method": {"slab": "The slab was cut from a glass that the learned potential PET-MAD-S 1.6 quenched from the melt, and that r²SCAN+rVV10 relaxed to zero stress. Its lower part is held, and the cut bonds there are capped with H or OH. That potential chose which silanols to condense, and annealed the top, and r²SCAN+rVV10 then chose among several forms. For this record DFT relaxed all but the 34 held atoms of the slab's 94 (Si₂₉H₇O₅₇F), in a periodic cell of 12.05 by 12.04 Å at 91° (1.45 nm²) that is 27.5 Å high. The cell's sides and the held atoms' places were set beforehand, with our DFT code, another plane-wave PAW code.", "dft": "Plane-wave PAW DFT in VASP 6.6.1, with a cutoff of 500 eV, the Γ point alone, Gaussian smearing of 0.01 eV and a dipole correction. Each gas is one molecule in a box, at the same cutoff. The PAW datasets are VASP's F_GW_new, H_GW, O_GW_new and Si, whose projectors are applied in real space on slabs. Structures were converged on r²SCAN+rVV10's own forces, to 0.03 eV/Å unless a doubt says otherwise, by our optimiser, in which a learned potential only chooses the next point. Each energy is then a single point from a fresh start, with its total moment held at a whole number. Where a closed shell on a slab had orbitals that polarise easily, or a narrow gap, a start with opposed moments was tried too, and a triplet if that won, if the gap was narrow or, in r²SCAN+rVV10, if one atom had filled and empty levels close together. A molecule with a small gap was tried at other total moments. Other methods began from r²SCAN+rVV10's moments, and on a slab kept an open shell's total. The lowest state is given, and that search can miss a lower one. The values in HSE06-D3(BJ), rev-vdW-DF2 and RPBE are such single points on r²SCAN+rVV10's structures, and not those methods' own minima or saddles. RPBE has no dispersion term, so can put a state that dispersion binds, as it does a large adsorbed molecule, far too high. Short launches in RPBE start each run, seed its spins, and print the charges of r²SCAN+rVV10's orbitals, which they then hold still. Their energies and forces, of which VASP can warn, aren't used. HSE06's exact exchange is on VASP's coarser grid (PRECFOCK = Fast), which by an estimate puts about 1% of such cases off by 0.02 to 0.05 eV, or over 10% of a small value.", "search": "Paths were searched with the potential PET-MAD (PET-MAD-S 1.6, learned from r²SCAN without spin), with D3(BJ) added. From 3 choices of reacting atoms it relaxed 179 poses with the bonds half made, tried to climb from 26 of them to saddles, and drove the bonds from 16 other starts, and found 39 paths, repeats included. 5 of the lowest paths were then tried in DFT. The record gives one that runs downhill from the gas if there is one, and otherwise the lowest, preferring those without side reactions. Each saddle has a negative curvature in DFT, and was followed down on both sides. A lower path, or another reaction altogether, may exist. Any barrier between the gas and the path's start wasn't searched for in DFT. Beside those counts, a second search from 40 new starts, with another learned potential, offered DFT two further paths. The path that is given came from it. The lowest product was also sought by a second search, from new starts. Adsorbed forms were then sought again, by 236 relaxations on PET-MAD, this time also keeping those in which a proton passes to a base. DFT relaxed none of the new forms.", "clusters": "A value “on a cluster” is the slab's in HSE06-D3(BJ), plus the named method's less HSE06-D3(BJ)'s on H11F3O7Si3, which is cut from each structure around the reacting atoms, with H on its 9 cut bonds. A gas is its own cluster. Those runs are PySCF's, all-electron and scalar-relativistic (X2C), with density fitting and no counterpoise correction. The functionals are in x2c-TZVPPall with added diffuse functions, and the VV10 and rVV10 terms are evaluated on densities that were converged without them. Whatever the cluster leaves out, such as most of a molecule's binding by dispersion, stays the hybrid's. As a test of the cut, the change from r²SCAN+rVV10 to HSE06-D3(BJ) in the barrier differs by 0.04 eV between cluster and slab, or 4% of that value. In six steps of deposition, ωB97M-V's values on a cluster lay a mean 0.07 eV (6%) from its values on the whole slab in our DFT code, mostly binding more, and 0.19 eV (25%) for one adsorption.", "zero_point_terms": "They are harmonic, from the vibrations of 10 atoms at and around the reacting bonds, with all the others held. DFT's are from central differences of 0.03 Å, which soften the turning of an X–H, so that a free H₂'s or HF's reads up to about 200i cm⁻¹. "}, "known_errors": ["Where 17 saddles from the same search were set against experiments, mostly for small molecules on silicon and metals, r²SCAN+rVV10's energy from the gas was off by 0.38 eV on average (70% of their mean size), and too low in 16. Against seven measured activation energies of eliminations from silanes, halodisilanes and germanes in the gas, r²SCAN+rVV10 with zero-point terms was off by 0.18 eV on average (8%), and missed our mark on the changes between like reactions (0.28 eV off, or about 100% of their mean size). On those molecules ωB97M-V (7%) and CCSD(T) (5%) met our marks. The highest step of one atom's removal didn't predict the measured activation energies of eight whole etches of Si and SiO₂, and missed our mark. Three of those, all by halogens or their atoms, had a stage for which no path to a stable product was found, and the other five were off by 0.8 eV on average (about 80%). These checks, and any counts of repeated searches, are from calculations in our DFT code, another code. The quickest 26 of 28 steps that were searched afresh in both codes had the same sort of outcome, though in one a search found only a part of the path. Their r²SCAN+rVV10 barriers and other energies differed by a mean 0.018 eV (under 2%), and by at most 0.05 eV but for two reaction energies (0.13 and 0.28 eV), whose searches probably found different products. The other 2 weren't compared.", "In a random 44 steps with a whole barrier, a harder search from another seed moved that by a mean 0.04 eV (3%), and lowered no highest saddle by over 0.05 eV, but in two it found only a barrier 0.3 or 0.5 eV (5 or 48%) higher. Of eight with a partial or stray path, it lowered one by 1.05 eV (75% of those barriers' mean). Of 11 with no barrier, it gave a saddle in one. ", "Energies are electronic ones, extrapolated to no smearing, with no zero-point, thermal or entropy terms and no spin–orbit coupling. They hold for this slab and coverage, and the slab's size wasn't varied for this case.", "A lower adsorbed form may still lie nearby. "], "doubts": ["This is one patch of 1.5 nm² of one glass, whose sites differ from each other and from other patches'. It has strained small rings, and hollows about 5 Å deep. Its two silanols are a vicinal pair, with no hydrogen bond. One top Si is strongly flattened, and may be unusually reactive.", "Some of these results are doubtful; see the notes after them."], "reacting_bonds": {"mechanism_searched": "The reacting Si atom gains F, and the O atom from which it parts gains H. The proton goes by way of a second HF, which takes it and gives up one of its own.", "site_and_mechanism": "by a relay", "bonds_to_form": ["Si79–F95", "F97–H96", "O80–H98"], "bonds_to_break": ["F95–H96", "F97–H98", "Si79–O80"]}, "outcome": "One saddle was found on the path.", "values": [{"quantity": "barrier", "definition": "The energy of the saddle less that of the adsorbed complex. The path itself starts 0.29 eV above the latter, and no barrier between those two was calculated.", "eV": {"r²SCAN+rVV10": 0.94, "HSE06-D3(BJ)": 1.03, "rev-vdW-DF2": 0.93, "RPBE": 1.13, "ωB97M-V on a cluster": 1.1}, "agreement": "The slab's 3 methods with dispersion span 0.10 eV, or 11% of r²SCAN+rVV10's value.", "zero_point_term_to_add_eV": {"r²SCAN+rVV10": -0.07}}, {"quantity": "saddle's energy from the gas", "definition": "The energy of the saddle less that of the reactants apart. It's negative where the saddle lies below the gas's level.", "eV": {"r²SCAN+rVV10": -0.4, "HSE06-D3(BJ)": -0.09, "rev-vdW-DF2": -0.24, "RPBE": 0.64, "ωB97M-V on a cluster": -0.07}, "agreement": "The slab's 3 methods with dispersion agree on the sign, and span 0.31 eV, or 78% of r²SCAN+rVV10's value. RPBE, without dispersion, has the opposite sign to r²SCAN+rVV10.", "zero_point_term_to_add_eV": {"r²SCAN+rVV10": 0.07}}, {"quantity": "reverse barrier", "definition": "The energy of the saddle less that of the path's end.", "eV": {"r²SCAN+rVV10": 1.89, "HSE06-D3(BJ)": 2.06, "rev-vdW-DF2": 1.65, "RPBE": 2.01, "ωB97M-V on a cluster": 2.09}, "agreement": "The slab's 3 methods with dispersion span 0.41 eV, or 22% of r²SCAN+rVV10's value.", "zero_point_term_to_add_eV": {"r²SCAN+rVV10": -0.1}}, {"quantity": "adsorption energy", "definition": "The energy of the adsorbed complex less that of the reactants apart. It's negative where the gas binds, before it reacts. Only places near the reacting sites were searched.", "eV": {"r²SCAN+rVV10": -1.34, "HSE06-D3(BJ)": -1.12, "rev-vdW-DF2": -1.17, "RPBE": -0.5, "ωB97M-V on a cluster": -1.17}, "agreement": "The slab's 3 methods with dispersion agree on the sign, and span 0.22 eV, or 16% of r²SCAN+rVV10's value. RPBE, without dispersion, has the same sign as r²SCAN+rVV10.", "zero_point_term_to_add_eV": {"r²SCAN+rVV10": 0.15}}, {"quantity": "reaction energy", "definition": "The energy of the products apart less that of the reactants apart. It's negative where the step releases energy. The surface after was relaxed from this path's end, and may not be in its lowest form.", "eV": {"r²SCAN+rVV10": -1.96, "HSE06-D3(BJ)": -1.88, "rev-vdW-DF2": -1.62, "RPBE": -1.32, "ωB97M-V on a cluster": -1.88}, "agreement": "The slab's 3 methods with dispersion agree on the sign, and span 0.34 eV, or 17% of r²SCAN+rVV10's value. RPBE, without dispersion, has the same sign as r²SCAN+rVV10.", "zero_point_term_to_add_eV": {"r²SCAN+rVV10": 0.11}}, {"quantity": "reaction energy to the lowest product found", "definition": "The same equation's energy, to the lowest product of a separate search over sites and conformers, which a learned potential proposed and DFT relaxed. No path to that product was calculated. This case's series take this value. Its route or site: by a relay. In it Si79 is bonded to F94, O70, F95 and O68; O80 is bonded to H98 and Si75; F95 is bonded to Si79; H98 is bonded to O80.", "eV": {"r²SCAN+rVV10": -2.01, "HSE06-D3(BJ)": -1.93, "rev-vdW-DF2": -1.69, "RPBE": -1.37}, "agreement": "The slab's 3 methods with dispersion agree on the sign, and span 0.32 eV, or 16% of r²SCAN+rVV10's value. RPBE, without dispersion, has the same sign as r²SCAN+rVV10."}, {"quantity": "reaction energy before anything leaves", "definition": "The energy of the path's end less that of the reactants apart.", "eV": {"r²SCAN+rVV10": -2.29, "HSE06-D3(BJ)": -2.15, "rev-vdW-DF2": -1.89, "RPBE": -1.37, "ωB97M-V on a cluster": -2.16}, "agreement": "The slab's 3 methods with dispersion agree on the sign, and span 0.40 eV, or 17% of r²SCAN+rVV10's value. RPBE, without dispersion, has the same sign as r²SCAN+rVV10.", "zero_point_term_to_add_eV": {"r²SCAN+rVV10": 0.17}}, {"quantity": "desorption energy of what leaves", "definition": "The energy of the products apart less that of the path's end. It includes the surface's relaxation afterwards, and no barrier to it was searched for.", "eV": {"r²SCAN+rVV10": 0.33, "HSE06-D3(BJ)": 0.27, "rev-vdW-DF2": 0.27, "RPBE": 0.06, "ωB97M-V on a cluster": 0.28}, "agreement": "The slab's 3 methods with dispersion agree on the sign, and span 0.06 eV, or 18% of r²SCAN+rVV10's value. RPBE, without dispersion, has the same sign as r²SCAN+rVV10.", "zero_point_term_to_add_eV": {"r²SCAN+rVV10": -0.06}}], "rate_constants": {"about": "log₁₀ of rates in s⁻¹ over one saddle at one site, by harmonic transition-state theory. Each takes its method's energies, and r²SCAN+rVV10's quantum vibrations of the atoms that the zero-point terms cover, with those under 50 cm⁻¹ raised to that. The spread is that of the methods with dispersion. It isn't the whole error, since tunnelling, other paths, anharmonic motion and the other atoms' entropy are left out. None is given where a barrier is too low for the theory, or from a molecule that the method binds by under 3kT. They haven't been checked against measurements, and aren't rates of growth or etching.", "tables": [{"of": "From the adsorbed complex over the saddle. The molecule can desorb instead, so this doesn't rank gases by how readily they react. ", "rates": [{"celsius": 25, "log10_per_second": {"r²SCAN+rVV10": -2.1, "HSE06-D3(BJ)": -3.6, "rev-vdW-DF2": -1.9, "RPBE": -5.4, "ωB97M-V on a cluster": -4.7}, "spread_in_decades": 2.8}, {"celsius": 250, "log10_per_second": {"r²SCAN+rVV10": 4.3, "HSE06-D3(BJ)": 3.4, "rev-vdW-DF2": 4.4, "RPBE": 2.4, "ωB97M-V on a cluster": 2.8}, "spread_in_decades": 1.6}, {"celsius": 600, "log10_per_second": {"r²SCAN+rVV10": 7.6, "HSE06-D3(BJ)": 7.1, "rev-vdW-DF2": 7.7, "RPBE": 6.5, "ωB97M-V on a cluster": 6.7}, "spread_in_decades": 1.0}]}, {"of": "Backwards from the path's end over the saddle. The molecule can desorb instead, so this doesn't rank gases by how readily they react.", "rates": [{"celsius": 25, "log10_per_second": {"r²SCAN+rVV10": -18.7, "HSE06-D3(BJ)": -21.7, "rev-vdW-DF2": -14.7, "RPBE": null, "ωB97M-V on a cluster": -22.2}, "spread_in_decades": 7.5}, {"celsius": 250, "log10_per_second": {"r²SCAN+rVV10": -6.1, "HSE06-D3(BJ)": -7.8, "rev-vdW-DF2": -3.8, "RPBE": null, "ωB97M-V on a cluster": -8.0}, "spread_in_decades": 4.2}, {"celsius": 600, "log10_per_second": {"r²SCAN+rVV10": 0.6, "HSE06-D3(BJ)": null, "rev-vdW-DF2": null, "RPBE": null, "ωB97M-V on a cluster": null}}]}]}, "states": {"about": "All of these are r²SCAN+rVV10's, unless a key names another method. An atom's number is its place in the cell, and a bonded neighbour is any atom within about 1.3 times the sum of the covalent radii, which at a saddle can be a mere contact. Energies count from the surface before the step, with any arriving gas far away. An imaginary wavenumber is from DFT's curvature along a direction that the optimiser's model gave, so its size is roughly a lower limit. Stiff vibrations are the harmonic ones above 1300 cm⁻¹, of the atoms around the reacting bonds alone. A slab's gap and edges are those of the whole thin slab at its k-points, surface states and underside included, so they aren't the material's own. Where a molecule has no bound empty level, its LUMO is a state of its box. The dipole is the whole cell's, and is positive where its positive end is on top. Bader's charges are from VASP's smooth valence density, in basins that critic2 found, and in tests lay up to 0.23 e from those of our DFT code (about 6% of Si's, and 10% of H's). ", "in_order": [{"state": "the surface before the step", "is": "a minimum", "lengths_Å": {"Si79–O80": 1.66}, "bonded_neighbours_Å": {"Si79": "F94 1.58, O70 1.62, O68 1.64, O80 1.66", "O80": "Si79 1.66, Si75 1.67"}, "bader_charges_e": {"Si79": 3.25, "O80": -1.61}, "gap_eV": {"r²SCAN+rVV10": 5.76, "HSE06-D3(BJ)": 6.88}, "band_edges_from_the_vacuum_eV": {"r²SCAN+rVV10": {"highest_filled": -8.06, "lowest_empty": -2.3}, "HSE06-D3(BJ)": {"highest_filled": -9.0, "lowest_empty": -2.13}}, "dipole_e_Å": -0.51, "angles_deg": {"Si79–O80–Si75": 124}}, {"state": "the first arriving gas", "is": "a molecule of HF", "lengths_Å": {"F95–H96": 0.92}, "stiff_vibrations_per_cm": [4055], "bonded_neighbours_Å": {"F95": "H96 0.92", "H96": "F95 0.92"}, "bader_charges_e": {"F95": -0.77, "H96": 0.77}, "homo_lumo_gap_eV": {"r²SCAN+rVV10": 9.72, "HSE06-D3(BJ)": 10.73}}, {"state": "the second arriving gas", "is": "a molecule of HF", "lengths_Å": {"F97–H98": 0.92}, "stiff_vibrations_per_cm": [4055], "bonded_neighbours_Å": {"F97": "H98 0.92", "H98": "F97 0.92"}, "bader_charges_e": {"F97": -0.77, "H98": 0.77}, "homo_lumo_gap_eV": {"r²SCAN+rVV10": 9.72, "HSE06-D3(BJ)": 10.73}}, {"state": "the adsorbed complex", "is": "a minimum off the path, the lowest that was found with the gas whole, which may lie at another site", "energy_eV": -1.34, "lengths_Å": {"F97–H96": 1.43, "F95–H96": 1.01, "F97–H98": 0.99, "F95–Si71": 1.85, "H98–O80": 1.55}, "stiff_vibrations_per_cm": [2474, 2874], "bonded_neighbours_Å": {"Si71": "O65 1.68, O78 1.70, O90 1.71, O66 1.74, F95 1.85", "O80": "Si79 1.70, Si75 1.73", "F95": "H96 1.01, Si71 1.85", "H96": "F95 1.01", "F97": "H98 0.99", "H98": "F97 0.99"}, "bader_charges_e": {"Si71": 3.25, "O80": -1.59, "F95": -0.82, "H96": 0.8, "F97": -0.82, "H98": 0.8, "sum over the atoms from the gas": -0.04}, "gap_eV": {"r²SCAN+rVV10": 5.32, "HSE06-D3(BJ)": 6.43}, "dipole_e_Å": -0.38, "other_bonds_since_the_reactants": "Si71–F95 formed"}, {"state": "the path's start", "is": "a minimum", "energy_eV": -1.05, "lengths_Å": {"Si79–F95": 3.83, "F97–H96": 1.57, "O80–H98": 1.56, "F95–H96": 0.95, "F97–H98": 0.97, "Si79–O80": 1.7}}, {"state": "the saddle", "is": "a saddle", "energy_eV": -0.4, "lengths_Å": {"Si79–F95": 2.1, "F97–H96": 1.22, "O80–H98": 1.2, "F95–H96": 1.08, "F97–H98": 1.15, "Si79–O80": 1.83}, "angles_deg": {"H96–F95–Si79": 106, "O80–Si79–F95": 78, "F95–H96–F97": 159, "H98–F97–H96": 85, "F97–H98–O80": 162, "Si79–O80–H98": 109}, "imaginary_wavenumber_per_cm": 570, "stiff_vibrations_per_cm": [1372, 1722, 2006], "bonded_neighbours_Å": {"Si79": "F94 1.60, F95 2.10, O70 1.62, O68 1.63, O80 1.83", "O80": "H98 1.20, Si75 1.71, Si79 1.83", "F95": "H96 1.08, Si79 2.10", "H96": "F95 1.08, F97 1.22", "F97": "H98 1.15, H96 1.22", "H98": "F97 1.15, O80 1.20"}, "bader_charges_e": {"Si79": 3.24, "O80": -1.54, "F95": -0.81, "H96": 0.74, "F97": -0.74, "H98": 0.7}, "gap_eV": {"r²SCAN+rVV10": 5.74, "HSE06-D3(BJ)": 6.87}, "dipole_e_Å": -0.61}, {"state": "the path's end", "is": "a minimum", "energy_eV": -2.29, "lengths_Å": {"Si79–F95": 1.6, "F97–H96": 0.93, "O80–H98": 0.97, "F95–H96": 1.79, "F97–H98": 1.9, "Si79–O80": 3.39}, "stiff_vibrations_per_cm": [3702, 3833], "bonded_neighbours_Å": {"Si79": "F94 1.57, F95 1.60, O70 1.59, O68 1.61", "O80": "H98 0.97, Si75 1.61", "F95": "Si79 1.60", "H96": "F97 0.93", "F97": "H96 0.93", "H98": "O80 0.97"}, "bader_charges_e": {"Si79": 3.27, "O80": -1.47, "F95": -0.86, "H96": 0.78, "F97": -0.79, "H98": 0.68}, "gap_eV": {"r²SCAN+rVV10": 5.99, "HSE06-D3(BJ)": 7.12}, "dipole_e_Å": -0.77}, {"state": "the surface after the step", "is": "a minimum", "lengths_Å": {"Si79–F95": 1.59, "O80–H98": 0.96, "Si79–O80": 3.64}, "stiff_vibrations_per_cm": [3856], "bonded_neighbours_Å": {"Si79": "F94 1.57, F95 1.59, O70 1.59, O68 1.61", "O80": "H98 0.96, Si75 1.61", "F95": "Si79 1.59", "H98": "O80 0.96"}, "bader_charges_e": {"Si79": 3.26, "O80": -1.47, "F95": -0.85, "H98": 0.68}, "gap_eV": {"r²SCAN+rVV10": 6.0, "HSE06-D3(BJ)": 7.12}, "band_edges_from_the_vacuum_eV": {"r²SCAN+rVV10": {"highest_filled": -8.28, "lowest_empty": -2.28}, "HSE06-D3(BJ)": {"highest_filled": -9.23, "lowest_empty": -2.11}}, "dipole_e_Å": -0.66}, {"state": "the leaving gas", "is": "a molecule of HF", "lengths_Å": {"F97–H96": 0.92}, "stiff_vibrations_per_cm": [4054], "bonded_neighbours_Å": {"H96": "F97 0.92", "F97": "H96 0.92"}, "bader_charges_e": {"H96": 0.79, "F97": -0.79}, "homo_lumo_gap_eV": {"r²SCAN+rVV10": 9.72, "HSE06-D3(BJ)": 10.73}}]}, "structures": {"about": "Positions in Å of the reacting groups and the atoms that hold them, with the vacuum along +z. The minima and saddles are r²SCAN+rVV10's. The slab is periodic in its plane, so two bonded atoms may be printed a cell apart.", "the path's start": "O68 11.73 6.11 13.31; O70 9.81 6.09 15.13; Si75 13.25 8.59 14.40; Si79 11.37 6.31 14.89; O80 12.08 7.78 15.36; F94 12.15 5.24 15.73; F95 8.56 8.90 14.79; H96 9.22 9.15 15.43; F97 10.39 9.28 16.47; H98 11.08 8.72 16.12", "the saddle": "O68 11.64 6.31 13.24; O70 9.79 5.75 15.15; Si75 13.30 8.62 14.41; Si79 11.22 6.45 14.81; O80 12.18 7.85 15.47; F94 12.17 5.42 15.57; F95 9.95 8.07 14.40; H96 10.03 8.73 15.26; F97 10.50 9.23 16.28; H98 11.43 8.62 16.02", "the path's end": "O68 11.58 6.03 13.20; O70 9.58 5.09 14.77; Si75 13.33 8.73 14.67; Si79 10.87 6.02 14.64; O80 12.82 8.35 16.15; F94 11.91 5.57 15.73; F95 10.37 7.50 14.95; H96 10.13 8.80 16.16; F97 10.36 9.46 16.78; H98 12.17 8.92 16.58"}, "notes_on_the_results": {"doubts": ["In the adsorbed complex a molecule is bonded to Si71, away from the reacting bond. The gas binds there by 1.34 eV in r²SCAN+rVV10, so much of a barrier that counts from there may be its release."]}, "run_times": ["search for the lowest product with the learned potential PET-MAD and D3(BJ), 2 runs (96 to 98 atoms): 428 to 690 s each on 16 vCPUs (AMD EPYC).", "search for the step's paths with the learned potential PET-MAD and D3(BJ) (98 atoms): 2,307 s on 16 vCPUs (AMD EPYC).", "starts for a second search with the learned potential PET-MAD and D3(BJ) (98 atoms): 368 s on 8 vCPUs (AMD EPYC).", "searches for saddles and their ends with a learned potential, and not DFT (98 atoms): 254 s on one shared H100.", "single points on a second search's paths with the learned potential PET-MAD and D3(BJ) (98 atoms): 255 s on 4 vCPUs (AMD EPYC).", "first guesses at the step's saddles with the learned potential PET-MAD and D3(BJ) (96 atoms): 311 s on 16 vCPUs (AMD EPYC).", "relaxations with a learned potential, and not DFT (96 atoms): 33 s on one shared H100.", "checks of the proposed structures with the learned potential PET-MAD and D3(BJ) (96 atoms): 41 s on 8 vCPUs (AMD EPYC).", "search for adsorbed complexes with the learned potential PET-MAD and D3(BJ), 2 runs (98 atoms): 610 to 781 s each on 16 vCPUs (Intel Xeon).", "single points of a molecule or a capped cluster in HSE06-D3(BJ), ωB97M-V, r²SCAN+rVV10, in a triple-zeta basis, in PySCF, 5 runs (20 to 24 atoms): 154 to 234 s each on 16 vCPUs (AMD EPYC, Intel Xeon).", "single points of a molecule or a capped cluster in HSE06-D3(BJ), ωB97M-V, r²SCAN+rVV10, in a triple-zeta basis, in PySCF, 2 runs (2 atoms): 6 to 10 s each on 8 vCPUs (AMD EPYC, Intel Xeon)."]}